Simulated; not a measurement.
{"formula": "YZn11Ge", "space_group": "C2/m", "property": "relaxed structure and formation energy", "method": {"name": "r²SCAN", "program": "dft", "known_error": "On alloys and other crystals with few anions or none in our tests, it missed measured formation enthalpies by 0.05 eV per atom and volumes by 1.5% on average. Its competing phases and elements may have used any of our builds. Put on one zero, their energies agreed within 0.13 meV per atom in nine of ten, but about one magnetic run in fifty ended in another state."}, "notes": ["A learned potential took the relaxation's first steps, and DFT finished it. No distortion of lower symmetry was looked for, except any that an order of spins or orbitals brings, so the crystal may be unstable against one.", "The hull is built from a list of measured and predicted phases of these elements, in the same method. Most of those were relaxed by a learned potential and then loosely by DFT, which in a few left the potential's cell as it was.", "In our tests the cohesive energies of 22 transition metals missed by 0.4 eV per atom on average, and a compound carries its elements' errors in proportion.", "The states at the Fermi level are averaged over about 0.1 eV.", "A label such as Zn1 counts that element's sites, in the structure's order.", "The formation energy is relative to hcp Y (ferromagnetic in r²SCAN, unlike the real metal; the moments lower that metal by about 40 meV per Y atom), hcp Zn and diamond Ge.", "Our list of phases has no other structure of this formula, so none was compared."], "values": {"formation_energy_eV_per_atom": -0.139, "energy_above_hull_meV_per_atom": 75, "cohesive_energy_eV_per_atom": 2.0, "band_gap_eV": 0.0, "states_at_fermi_level_per_eV_per_atom": 0.24, "unenhanced_sommerfeld_coefficient_mJ_per_K2_per_mol_of_atoms": 0.57, "density_g_per_cm3": 7.23, "volume_Å3_per_atom": 15.55, "magnetic_order": "none", "dimensions_of_bonding": 3, "is_polar": false, "nearest_neighbours_Å": {"Zn–Zn": 2.5, "Zn–Ge": 2.62, "Y–Zn": 3.13}, "neighbours": {"Y": "18 Zn at 3.13 to 3.37 Å and 2 Ge at 3.34 Å", "Zn1": "8 Zn (4 at 2.56 and 4 at 2.70 Å), 2 Ge at 2.65 Å and 2 Y at 3.36 Å [icosahedron]", "Zn2": "10 Zn at 2.54 to 2.76 Å and 2 Y at 3.37 Å [icosahedron]", "Zn3": "9 Zn at 2.54 to 3.07 Å, 1 Ge at 2.62 Å and 2 Y at 3.23 and 3.29 Å [distorted icosahedron]", "Zn4": "11 Zn at 2.50 to 3.16 Å, 1 Ge at 2.81 Å and 1 Y at 3.13 Å", "Ge": "10 Zn (4 at 2.62, 2 at 2.65 and 4 at 2.81 Å) and 2 Y at 3.34 Å [icosahedron]"}, "lowest_mixture_of_other_formulas": [{"formula": "YZn11", "space_group": "I4_1/amd", "share_of_atoms": 0.923, "formation_energy_eV_per_atom": -0.232, "structure_is_by_analogy": true}, {"formula": "Ge", "share_of_atoms": 0.077}], "energy_above_that_mixture_meV_per_atom": 75}, "structure": {"cell": {"a": 5.295, "b": 12.409, "c": 6.684, "beta": 112.96}, "sites": [["Y", "2a", 0, 0, 0], ["Zn", "2d", 0, 0.5, 0.5], ["Zn", "4e", 0.25, 0.25, 0], ["Zn", "8j", 0.0992, 0.39, 0.2148], ["Zn", "8j", 0.1988, 0.1805, 0.3537], ["Ge", "2c", 0, 0, 0.5]], "relaxed_in": "r²SCAN", "before_relaxation": {"source": "a calculated one from the Alexandria database", "space_group": "C2/m", "cell": {"a": 5.296, "b": 12.718, "c": 6.77, "beta": 112.28}, "sites": [["Y", "2a", 0, 0, 0], ["Zn", "2d", 0, 0.5, 0.5], ["Zn", "4e", 0.25, 0.25, 0], ["Zn", "8j", 0.0948, 0.3915, 0.211], ["Zn", "8j", 0.1852, 0.1804, 0.3523], ["Ge", "2c", 0, 0, 0.5]]}}, "notes_on_the_results": {"notes": ["No lower state came from starting with parallel spins."]}, "run_times": {"relaxation_and_ground_state": ["The learned potential PET-MAD, first guess at the structure, which DFT may not use (13 atoms): 16 s on 4 vCPUs (AMD EPYC).", "r²SCAN single point, 2 runs (13 atoms): 14 s (192 k-points, light settings) and 16 s (48 k-points, spin-polarised) on 4 vCPUs.", "r²SCAN single point, 3 runs (13 atoms): from 8 s (192 k-points, spin-polarised, light settings) to 13 s (450 k-points) on 16 vCPUs (AMD EPYC), summing to 32 s.", "r²SCAN relaxation, 2 runs (13 atoms): 17 s (240 k-points, 6 steps) and 23 s (450 k-points, 5 steps) on 16 vCPUs (AMD EPYC).", "r²SCAN single point with band energies (13 atoms, 240 k-points, bands at 338 k-points): 28 s on 16 vCPUs (Intel Xeon).", "Together these used 30 vCPU-minutes."]}}